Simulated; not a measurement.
{"formula": "Cu2Ag3Au8", "space_group": "P2/m", "property": "orbital make-up of the electronic states", "method": {"name": "r²SCAN, with Löwdin's projections of the states", "program": "our DFT code", "known_error": "In our tests on 61 crystals, our DFT code and VASP agreed within 0.05 eV on a centre and 1 point on a share nine times in ten, but another choice of orbitals often changes a share by 10 to 60% of itself, and typically moves a centre by 0.1 eV, or by 0.3 for an early metal's d and 0.7 for a metal's p."}, "notes": ["Our DFT code projects the states on free atoms' orbitals, made orthogonal by Löwdin's method, and our own script averages over energy, so counts and shares are approximate.", "A shell's centre is the mean energy of the middle 80% of its filled states, over all its element's atoms, and its marks are the means around their 10% and 90% points. Its count includes its share of the bonds, so a formally empty shell has one too.", "Energies are from the Fermi level, and states are counted down to −12 eV. A shell may have gaps between its marks, so its centre is a mean and needn't be a level. Weight in a distant band can pull a mark far out, and the centre too.", "Densities of states are of both spins, and are converged to about 5%, except beside narrow peaks and in dips. Those at the Fermi level are averaged over about 0.1 eV, so beside a steep edge they take in its tail.", "These states are calculated without spin–orbit coupling, which would split Au 5d."], "caution": "Some of these results are doubtful; see the notes after them.", "structure": {"cell": {"a": 6.442, "b": 4.13, "c": 8.484, "beta": 102.25}, "sites": [["Cu", "2m", 0.3102, 0, 0.4263], ["Ag", "1a", 0, 0, 0], ["Ag", "2n", 0.2743, 0.5, 0.926], ["Au", "2m", 0.1031, 0, 0.6747], ["Au", "2m", 0.4459, 0, 0.1549], ["Au", "2n", 0.1607, 0.5, 0.2422], ["Au", "2n", 0.3787, 0.5, 0.6175]], "relaxed_in": "r²SCAN", "starting_structure": "a calculated one from the Alexandria database"}, "values": {"filled_shells": {"Cu 3d": {"electrons_per_atom": 9.8, "centre_eV": -2.55, "lower_mark_eV": -4.6, "upper_mark_eV": -1.7}, "Ag 4d": {"electrons_per_atom": 9.9, "centre_eV": -4.59, "lower_mark_eV": -6.2, "upper_mark_eV": -2.9}, "Au 5d": {"electrons_per_atom": 9.8, "centre_eV": -4.33, "lower_mark_eV": -6.2, "upper_mark_eV": -2.4}}, "states_at_the_fermi_level_per_eV_per_atom": 0.25, "mean_states_per_eV_per_atom_in_ranges_from_the_fermi_level": {"−1.5 to 0 eV": 0.27, "−0.3 to 0 eV": 0.24, "0 to 0.3 eV": 0.26, "0 to 1.5 eV": 0.26}, "shares_at_the_fermi_level_percent": {"Au 5d": 17, "Cu 3d": 6, "Ag 4d": 4, "the rest": 73}, "states_at_the_fermi_level_per_eV_per_atom_of_its_element": {"Cu 3d": 0.1, "Ag 4d": 0.045, "Au 5d": 0.07}}, "ground_state": {"method": "r²SCAN", "program": "our DFT code", "energy_above_hull_meV_per_atom": 37, "magnetic_order": "none"}, "notes_on_the_results": {"notes": ["Within 1.5 eV of the Fermi level the density of states, per eV and atom and averaged over about 0.1 eV, is highest (0.43) at the lower end of that range. Within 1.5 eV of the Fermi level it is lowest (0.23) at +1.05 eV.", "The rest of the states lies in shells that aren't named, such as most elements' outer s, or in no orbital, as between the atoms. At the Fermi level it is so large that the named shells are a poor description. Most metals' empty p shells aren't projected on, so their neighbours' counts and shares take in part of that weight.", "The remaining notes are on the crystal's structure and ground state.", "The crystal's relaxation moved far from the starting structure."]}, "run_times": {"this_property": ["Our DFT code, r²SCAN single point with density of states (13 atoms, 270 k-points, 1,408-point k-mesh for the density of states): 2.5 min on 16 vCPUs (Intel Xeon)."]}}